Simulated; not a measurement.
{"formula": "LaNi2In5", "space_group": "Immm", "property": "orbital make-up of the electronic states", "method": {"name": "r²SCAN, with Löwdin's projections of the states", "program": "our DFT code", "known_error": "In our tests on 61 crystals, our DFT code and VASP agreed within 0.05 eV on a centre and 1 point on a share nine times in ten, but another choice of orbitals often changes a share by 10 to 60% of itself, and typically moves a centre by 0.1 eV, or by 0.3 for an early metal's d and 0.7 for a metal's p."}, "notes": ["Our DFT code projects the states on free atoms' orbitals, made orthogonal by Löwdin's method, and our own script averages over energy, so counts and shares are approximate.", "A shell's centre is the mean energy of the middle 80% of its filled states, over all its element's atoms, and its marks are the means around their 10% and 90% points. Its count includes its share of the bonds, so a formally empty shell has one too.", "Energies are from the Fermi level, and states are counted down to −12 eV, or −17 for La 5d, In 5s and In 5p. A shell may have gaps between its marks, so its centre is a mean and needn't be a level. Weight in a distant band can pull a mark far out, and the centre too.", "Densities of states are of both spins, and are converged to about 5%, except beside narrow peaks and in dips. Those at the Fermi level are averaged over about 0.1 eV, so beside a steep edge they take in its tail.", "The rest of the states lies in shells that aren't named, such as most elements' outer s, or in no orbital, as between the atoms. Most metals' empty p shells aren't projected on, so their neighbours' counts and shares take in part of that weight.", "The d shell of La is wide enough to take in part of the neighbours' states, so its weight in the filled states and at the Fermi level can be too high.", "The f shell of La is empty in the free atom, so its count is mixed in from other states, and its weight in the filled states and at the Fermi level depends much on the projection.", "These states are calculated without spin–orbit coupling, which would split In 5p."], "values": {"filled_shells": {"La 5d": {"electrons_per_atom": 2.0, "centre_eV": -2.2, "lower_mark_eV": -6.0, "upper_mark_eV": -0.5}, "La 4f": {"electrons_per_atom": 0.2, "centre_eV": -1.29, "lower_mark_eV": -3.6, "upper_mark_eV": -0.2}, "Ni 3d": {"electrons_per_atom": 8.9, "centre_eV": -1.82, "lower_mark_eV": -2.8, "upper_mark_eV": -1.0}, "In 5s": {"electrons_per_atom": 1.1, "centre_eV": -5.96, "lower_mark_eV": -9.2, "upper_mark_eV": -2.4}, "In 5p": {"electrons_per_atom": 2.1, "centre_eV": -3.44, "lower_mark_eV": -7.8, "upper_mark_eV": -0.8}}, "states_at_the_fermi_level_per_eV_per_atom": 0.35, "mean_states_per_eV_per_atom_in_ranges_from_the_fermi_level": {"−1.5 to 0 eV": 0.68, "−0.3 to 0 eV": 0.33, "0 to 0.3 eV": 0.41, "0 to 1.5 eV": 0.56}, "shares_at_the_fermi_level_percent": {"In 5p": 37, "Ni 3d": 27, "La 5d": 19, "In 5s": 7, "La 4f": 4, "the rest": 6}, "states_at_the_fermi_level_per_eV_per_atom_of_its_element": {"La 5d": 0.53, "La 4f": 0.11, "Ni 3d": 0.39, "In 5s": 0.041, "In 5p": 0.21}}, "structure": {"cell": {"a": 4.319, "b": 7.638, "c": 10.42}, "sites": [["La", "2a", 0, 0, 0], ["Ni", "4j", 0.5, 0, 0.2595], ["In", "2d", 0.5, 0, 0.5], ["In", "8l", 0, 0.1966, 0.3432]], "relaxed_in": "r²SCAN", "starting_structure": "a calculated one from the Open Quantum Materials Database"}, "ground_state": {"method": "r²SCAN", "program": "our DFT code", "energy_above_hull_meV_per_atom": 41, "magnetic_order": "none"}, "notes_on_the_results": {"notes": ["Within 1.5 eV of the Fermi level the density of states, per eV and atom and averaged over about 0.1 eV, is highest (2.73) at the upper end of that range. Within 1.5 eV of the Fermi level it is lowest (0.33) at −0.25 eV."]}, "run_times": {"this_property": ["Our DFT code, r²SCAN single point with density of states (8 atoms, 10×10×10 k-mesh, 18×18×18 k-mesh for the density of states): 80 s on 16 vCPUs (AMD EPYC)."]}}